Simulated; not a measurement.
{"formula": "Co2CrS4", "space_group": "Imma", "property": "electric field gradients and quadrupole couplings", "method": {"name": "r²SCAN", "program": "dft", "known_error": "In our tests on 74 crystals, none a known magnet or with a U, 83 quadrupole couplings lay typically 10% from the measured ones, but small ones can be far off, and in four salts with nearly degenerate d orbitals Fe's Mössbauer splittings were mostly 1.6 to 3 times too large."}, "notes": ["The gradients are for atoms at rest. Vzz is the tensor's principal value of largest size. A coupling is the size of eQVzz/h, for the isotope's tabulated quadrupole moment Q (Stone, IAEA, INDC(NDS)-0833, 2021). A site's number counts its element's sites in the structure's order.", "The gradients are those of the magnetic state, whose order, uneven filling of the orbitals or slight distortion can give a site a gradient or an asymmetry that the structure's symmetry forbids. Where it makes a site's atoms differ, the largest is given. An NQR line leaves out the hyperfine field of that order, which would split it.", "The remaining notes are on the crystal's structure and ground state.", "r²SCAN's large moments can open a gap in a chalcogenide or pnictide of Fe, Co or Ni that is really a metal, as FeSe is, though a real gap may also be over twice as wide.", "r²SCAN can choose the wrong magnetic order, or give one to a crystal that really has none."], "caution": "Some of these results are doubtful; see the notes after them.", "structure": {"cell": {"a": 6.831, "b": 6.86, "c": 9.707}, "sites": [["Co", "4a", 0, 0, 0], ["Co", "4e", 0, 0.25, 0.6251], ["Cr", "4c", 0.25, 0.25, 0.25], ["S", "8h", 0, 0.0123, 0.2355], ["S", "8i", 0.2231, 0.25, 1.0045]], "relaxed_in": "r²SCAN", "starting_structure": "a calculated one from the Alexandria database"}, "values": {"sites": {"Co1": {"Vzz_1e21_V_per_m2": -1.49, "asymmetry": 0.86, "Vzz_axis": "at 39° to its shortest bond (to S)", "isotope": "59Co", "quadrupole_coupling_size_MHz": 15.1, "highest_NQR_line_MHz": 2.98}, "Co2": {"Vzz_1e21_V_per_m2": -3.02, "asymmetry": 0.7, "Vzz_axis": "along b", "isotope": "59Co", "quadrupole_coupling_size_MHz": 30.6, "highest_NQR_line_MHz": 6.22}, "Cr": {"Vzz_1e21_V_per_m2": 1.31, "asymmetry": 0.58, "isotope": "53Cr", "quadrupole_coupling_size_MHz": 4.74, "highest_NQR_line_MHz": 2.5}, "S1": {"Vzz_1e21_V_per_m2": 4.29, "asymmetry": 0.59, "isotope": "33S", "quadrupole_coupling_size_MHz": 7.2, "highest_NQR_line_MHz": 3.8}, "S2": {"Vzz_1e21_V_per_m2": -4.51, "asymmetry": 0.15, "isotope": "33S", "quadrupole_coupling_size_MHz": 7.57, "highest_NQR_line_MHz": 3.8}}}, "ground_state": {"method": "r²SCAN", "program": "dft", "energy_above_hull_meV_per_atom": 35, "magnetic_order": "antiferromagnetic"}, "notes_on_the_results": {"notes": ["By Löwdin's projections, Co1's d orbitals hold 7.73 electrons, and dxy + dx²−y² − (dxz + dyz)/2 − dz² is −0.04, with z along the axis of Vzz; Co2's d orbitals hold 7.52 electrons, and dxy + dx²−y² − (dxz + dyz)/2 − dz² is −0.14, with z along the axis of Vzz. These counts move charge from anions to cations, so they compare only between sites with like neighbours, and to about 0.03 electron. A positive imbalance makes Vzz more positive, but uneven p orbitals, which aren't counted, often outweigh it.", "Where the asymmetry is near 1, Vzz's sign and axis say little."]}, "run_times": {"this_property": ["r²SCAN single point with electric field gradients (28 atoms, 96 k-points, spin-polarised): 32 s on 16 vCPUs (AMD EPYC).", "r²SCAN single point (28 atoms, 96 k-points, spin-polarised): 45 s on 16 vCPUs (AMD EPYC).", "Together these used 21 vCPU-minutes."]}}